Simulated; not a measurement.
{"formula": "La2S3", "space_group": "Pnma", "property": "electronic permittivity and Born charges", "method": {"name": "HSE06 perturbation theory, with the ions held, on the structure from r²SCAN+rVV10", "program": "dft", "known_error": "In our tests of HSE06 on 19 crystals without moments, the electronic permittivity was typically 2% from the measured one, and at worst 35% too low."}, "notes": ["Those differ slightly, which adds to the error of any difference between the runs, and can by itself fail a check.", "The indices and the reflectance, at normal incidence, hold well below the gap and above the vibrations, and the polarisability is by Clausius and Mossotti's relation. A single permittivity is a mean over directions, and the single index and the reflectance follow from the mean electronic permittivity. The principal indices are listed lowest first, and the birefringence is their spread.", "Tensors have x along a and y in the plane of a and b, and a Born tensor is that of the atom at its site's listed position, with a row for each direction of the field. An element's sites are numbered in the structure's order.", "The structure's stability wasn't tested in HSE06.", "The remaining notes are on the crystal's structure and ground state.", "The gap in r²SCAN+rVV10 is typically 20 to 30% too narrow, by our tests."], "caution": "Some of these results are doubtful; see the notes after them.", "values": {"electronic_permittivity": 6.49, "refractive_index": 2.55, "principal_refractive_indices": [2.53, 2.548, 2.565], "birefringence": 0.035, "reflectance_below_the_gap": 0.19, "electronic_polarisability_Å3_per_formula_unit": 19.3, "electronic_permittivity_tensor": [[6.4, 0, 0], [0, 6.49, 0], [0, 0, 6.58]], "born_charges_e": [{"site": "La1", "mean": 4.16, "tensor": [[3.83, 0, -0.05], [0, 4.66, 0], [-0.15, 0, 4.01]]}, {"site": "La2", "mean": 3.98, "tensor": [[3.94, 0, 0.02], [0, 3.91, 0], [-0.23, 0, 4.09]]}, {"site": "S1", "mean": -2.71, "tensor": [[-2.92, 0, -0.01], [0, -2.26, 0], [-0.28, 0, -2.95]]}, {"site": "S2", "mean": -2.71, "tensor": [[-2.65, 0, 0.3], [0, -3.2, 0], [0.33, 0, -2.29]]}, {"site": "S3", "mean": -2.72, "tensor": [[-2.2, 0, -0.25], [0, -3.11, 0], [-0.32, 0, -2.86]]}]}, "measured": ["Measured on La2S3 (γ, Th3P4-defect structure, I-43d): electronic permittivity 7.", "Measured on La2S3 (γ, Th3P4-defect structure, I-43d): refractive index 2.8 (at 550 nm).", "Measured on La2S3 (phase not stated): refractive index 2.85 (at 589 nm)."], "structure": {"cell": {"a": 7.587, "b": 4.15, "c": 15.844}, "sites": [["La", "4c", 0.145, 0.25, 0.2045], ["La", "4c", 0.2645, 0.25, 0.9558], ["S", "4c", 0.0103, 0.25, 0.3903], ["S", "4c", 0.1462, 0.25, 0.7802], ["S", "4c", 0.3714, 0.25, 0.567]], "relaxed_in": "r²SCAN+rVV10", "starting_structure": "a measured one from the Crystallography Open Database"}, "ground_state": {"method": "r²SCAN+rVV10", "program": "dft", "energy_above_hull_meV_per_atom": 0, "magnetic_order": "none"}, "notes_on_the_results": {"notes": ["The field's k-mesh was a little too coarse. So HSE06's response is corrected by two thirds of the change that r²SCAN shows from that mesh to a converged one, since HSE06's electronic permittivity changed by about that share in our tests. Uncorrected, the mean electronic permittivity is 6.39.", "Where the gap without exact exchange is narrow or closed, as it is here, HSE06's electronic permittivity can be far off.", "The remaining notes are on the crystal's structure and ground state.", "Learned potentials relaxed some other structures of this formula and put them higher, and DFT didn't calculate them, so one may still be lower."]}, "run_times": {"this_property": ["HSE06 single point (20 atoms, 16 k-points): 30 s on 16 vCPUs (AMD EPYC).", "HSE06 DFPT permittivity and Born charges with their ground state (20 atoms, 16 k-points): 17 min on 32 vCPUs (AMD EPYC).", "r²SCAN DFPT permittivity and Born charges with their ground state (20 atoms, 16 k-points): 2.3 min on 16 vCPUs (Intel Xeon).", "r²SCAN DFPT permittivity and Born charges with their ground state (20 atoms, 40 k-points, further k-points of its own for the field's response): 56 s on 16 vCPUs (AMD EPYC).", "Together these used 10 vCPU-hours."]}}